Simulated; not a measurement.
{"formula": "HfFeRhGa", "space_group": "F-43m", "property": "surface energy and work function", "of": {"face": "(1 0 0)", "terminations": ["HfGa, with FeRh at 1.53 Å beneath it as cut", "FeRh, with HfGa at 1.53 Å beneath it as cut"]}, "method": {"name": "r²SCAN on a slab", "program": "dft", "known_error": "In our r²SCAN tests on four faces of Fe and Ni, work functions were 0.25 to 1.0 eV too low, and Fe's mean surface energy matched measurement; other magnets' are untested."}, "notes": ["The slab was started in the crystal's magnetic order, and no other was tried at the face.", "The surface stress is rough: in our test on one face of a metal, it went from 0.8 to 1.9 N/m with the mesh and the thickness.", "The moments are sizes, for each element's outermost atoms, however deep those lie. Each is within a sphere whose radius is about 0.4 of its atom's shortest bond, so a change in that bond at the face changes the value by that alone.", "The cut breaks 10.6 Fe–Ga (2.66 Å), 10.6 Fe–Rh (3.07 Å), 10.6 Hf–Fe (2.66 Å), 10.6 Hf–Ga (3.07 Å), 10.6 Hf–Rh (2.66 Å) and 10.6 Rh–Ga (2.66 Å) bonds per nm², for the two new faces together.", "The slab's two sides differ, so its energy and stress are their means, and any pair of numbers is in the order of the terminations.", "The slab is bare and stoichiometric. A learned potential (PET-OMat) chose its cut and starting positions, from which r²SCAN relaxed it, with its middle held. A reconstruction may have been missed, and no other thickness was tried.", "The values leave out spin–orbit coupling.", "The remaining notes are on the crystal's structure and ground state.", "r²SCAN puts the magnetic metals Cr, Fe and Co too low in energy beside many of their compounds, so one that has been made can seem unstable, most of all where that element is among its competing phases.", "r²SCAN can give a metal moments that are too large, or that the real one lacks, and can choose the wrong order."], "structure": {"cell": {"a": 6.139}, "sites": [["Hf", "4a", 0, 0, 0], ["Fe", "4c", 0.25, 0.25, 0.25], ["Rh", "4d", 0.75, 0.75, 0.75], ["Ga", "4b", 0.5, 0.5, 0.5]], "relaxed_in": "r²SCAN", "starting_structure": "a calculated one from the Open Quantum Materials Database", "slab": {"atoms": 32, "thickness_A": 12.3, "surface_cell": {"a": 4.34, "b": 8.68, "gamma": 90.0}}}, "values": {"mean_surface_energy_J_per_m2": 2.2, "work_function_eV": [3.74, 4.28], "mean_tensile_surface_stress_averaged_over_directions_N_per_m": 3.6, "outer_atoms_move_out_from_slab_middle_A": [{"Hf": 0.05, "Ga": 0.01}, {"Fe": 0.19, "Rh": -0.05}], "moment_within_spheres_of_topmost_atoms_μB": [{"Fe": 1.57}, {"Fe": 3.05}], "their_moment_within_spheres_in_the_crystal_μB": [{"Fe": 1.08}, {"Fe": 1.08}]}, "ground_state": {"method": "r²SCAN", "program": "dft", "energy_above_hull_meV_per_atom": 107, "magnetic_order": "antiferromagnetic"}, "notes_on_the_results": {"notes": ["Another cut of this face gives 2.24 J/m², as the mean of its two sides."]}, "run_times": {"this_property": ["The learned potential PET-OMat, first guess at the structure, which DFT may not use (8 atoms): 9 s on 4 vCPUs (AMD EPYC).", "The learned potential PET-OMat, screening and relaxations of candidate slabs, 3 runs (at most 96 atoms): from 27 s (1 face) to 82 s (8 faces) on 16 vCPUs, summing to 2.5 min.", "r²SCAN relaxation in a fixed cell, 5 runs (spin-polarised, cell with vacuum): from 41 s (16 atoms, 81 k-points, 5 steps) to 12 min (32 atoms, 45 k-points, 6 steps) on 16 vCPUs, summing to 19 min.", "r²SCAN single point, 9 runs (spin-polarised): from 50 s (8 atoms, 1,690 k-points) to 8.9 min (32 atoms, 91 k-points, cell with vacuum) on 16 vCPUs, summing to 33 min.", "Together these used 14 vCPU-hours.", "These runs were for 5 cuts of its faces together."]}}